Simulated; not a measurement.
{"formula": "CrN", "space_group": "P6_3/mmc", "property": "electric field gradients and quadrupole couplings", "method": {"name": "r²SCAN", "program": "dft", "known_error": "In our tests on 74 crystals, none a known magnet or with a U, 83 quadrupole couplings lay typically 10% from the measured ones, but small ones can be far off, and in four salts with nearly degenerate d orbitals Fe's Mössbauer splittings were mostly 1.6 to 3 times too large."}, "notes": ["The gradients are for atoms at rest. Vzz is the tensor's principal value of largest size. A coupling is the size of eQVzz/h, for the isotope's tabulated quadrupole moment Q (Stone, IAEA, INDC(NDS)-0833, 2021).", "The gradients are those of the magnetic state, whose order, uneven filling of the orbitals or slight distortion can give a site a gradient or an asymmetry that the structure's symmetry forbids. Where it makes a site's atoms differ, the largest is given. An NQR line leaves out the hyperfine field of that order, which would split it.", "The remaining notes are on the crystal's structure and ground state.", "r²SCAN can choose the wrong magnetic order, or give one to a crystal that really has none."], "caution": "The crystal's structure or ground state is in some doubt; see the notes after the results.", "structure": {"cell": {"a": 2.863, "c": 4.983}, "sites": [["Cr", "2a", 0, 0, 0], ["N", "2c", "1/3", "2/3", 0.25]], "relaxed_in": "r²SCAN", "starting_structure": "a calculated one from the Open Quantum Materials Database"}, "values": {"sites": {"Cr": {"Vzz_1e21_V_per_m2": -2.08, "asymmetry": 0.45, "isotope": "53Cr", "quadrupole_coupling_size_MHz": 7.55, "highest_NQR_line_MHz": 3.9}, "N": {"Vzz_1e21_V_per_m2": 0.67, "asymmetry": 0.29, "Vzz_axis": "along c", "isotope": "14N", "quadrupole_coupling_size_MHz": 0.33, "highest_NQR_line_MHz": 0.271}}}, "ground_state": {"method": "r²SCAN", "program": "dft", "energy_above_hull_meV_per_atom": 22, "magnetic_order": "antiferromagnetic"}, "notes_on_the_results": {"notes": ["By Löwdin's projections, N's p orbital along the axis of Vzz holds 1.44 electrons, and the two across it 1.44 each on average. These counts move charge from anions to cations, so they compare only between sites with like neighbours, and to about 0.03 electron. In our tests an imbalance of under 0.2 electron followed the gradient poorly.", "The remaining notes are on the crystal's structure and ground state.", "The crystal lies 22 meV per atom above another structure of this formula, a measured one (COD 9016422) in space group Fm-3m.", "A non-collinear magnetic order, of which none was calculated, is likely to be lower.", "In its magnetic order, a distortion strains the crystal by up to 0.7% and shifts atoms by up to 0.06 Å, which is averaged out in the structure that is given.", "Without a U, the gap in r²SCAN of a compound with moments on an open d shell can be several times too narrow."]}, "run_times": {"this_property": ["r²SCAN single point with electric field gradients (16 atoms, 256 k-points, spin-polarised): 17 s on 16 vCPUs (AMD EPYC).", "r²SCAN single point (16 atoms, 256 k-points, spin-polarised): 21 s on 16 vCPUs (AMD EPYC).", "Together these used 10 vCPU-minutes."]}}